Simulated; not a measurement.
{"material": "amorphous Nb₀.₇Si₀.₃O₁.₇₁N₀.₄₃ on GaN", "family": "amorphous insulators on GaN and silicon carbide", "design": {"channel": "GaN", "host": "Nb", "guest": "Si", "share": 0.3, "nitrogen": 0.2}, "what": "one cell of amorphous Nb₀.₇Si₀.₃O₁.₇₁N₀.₄₃", "formula": "Nb24N14O59Si10", "method": "Quenched from the melt with the learned potential PET-MAD, which also gave the vibrations, and relaxed with its cell in r²SCAN (our DFT code). The gap with vibrations is from one snapshot, so its difference from the gap at rest is noisy. A gap is at Γ. It passes over one filled level for every 20 anions, and up to as many empty ones that are spread over fewer than ten atoms. The optical permittivity is from r²SCAN in VASP.", "check_against_measurements": {"summary": "Barriers for holes were compared with 18 photoemission values from three groups, mostly of simple oxides on GaN. A change of insulator within one group's values was 0.63 eV off, against 1.03 eV for predicting no change, but among the metal oxides alone it was hardly better than predicting no change. Barriers for electrons failed the same check (1.6 eV off, no better than no change), and oxynitrides, the interface's own dipole and the other properties are unchecked.", "properties": {"barrier for holes": {"bar": "missed, with an error in a change of 0.63 eV, where 0.5 was allowed and predicting no change gives 1.03", "least_change_taken_as_resolved": "0.65 eV"}}, "failed": {"barrier for electrons": "an error in a change of 1.63 eV, against a bar of 0.50 and 1.60 for predicting no change"}}, "known_limit": "Against 12 measured cases on GaN and SiC, ten of this method's conduction edges were within about 0.8 eV, as often high as low. MgO's was about 3 eV too low, and that of an oxide of Al and Ti 1.5 eV too high. So a change in the barrier for electrons between insulators was no better than predicting none.", "caveats": ["By our own rule, a cell is partly crystallised if its cations' strongest Bragg peak is over half a perfect crystal's. Glassy ones have 0.15 to 0.4 of it, and some lie between.", "The hybrid's gaps of these glasses can miss those of real films by about 2 eV either way. Silica's is 9.9 eV against a measured 8.9 (Afanas'ev and Stesmans, 2000), and MgO's barriers on GaN are 2.3 eV for holes and 0.1 for electrons, against a measured 1.2 and 2.8 (Supardan and colleagues, 2019)."], "quench_ps": 14.1, "partly_crystallised": false, "gap_ev": {"r2scan": 2.723, "hse06": 3.573, "dielectric_dependent_pbe0": 4.643, "dielectric_dependent_pbe0_with_vibrations": 4.855}, "cations": {"Nb": {"anions_around": 4.875, "median_bond_angstrom": 1.93}, "Si": {"anions_around": 4.0, "median_bond_angstrom": 1.625}}, "largest_force_left_ev_angstrom": 0.059, "structure_from_learned_potential": {"lattice_angstrom": [[12.363, 0.0, 0.0], [0.0, 12.363, 0.0], [0.0, 0.0, 12.363]], "sites_fractional": [["Si", 0.7426, 0.8828, 0.9187], ["Nb", 0.1019, 0.8728, 0.6451], ["Si", 0.858, 0.3364, 0.0711], ["O", 0.7246, 0.2655, 0.4987], ["Nb", 0.6931, 0.6134, 0.6383], ["O", 0.4473, 0.4889, 0.35], ["Nb", 0.4643, 0.2339, 0.9297], ["O", 0.9347, 0.6475, 0.947], ["O", 0.9545, 0.285, 0.1426], ["N", 0.213, 0.2847, 0.0699], ["O", 0.7971, 0.4278, 0.1464], ["Si", 0.8514, 0.6932, 0.0377], ["O", 0.7383, 0.5971, 0.2627], ["O", 0.3887, 0.5206, 0.7775], ["O", 0.0122, 0.8643, 0.9645], ["O", 0.573, 0.6616, 0.5498], ["O", 0.4467, 0.8927, 0.8206], ["N", 0.7893, 0.6988, 0.7086], ["Nb", 0.7677, 0.1406, 0.8933], ["Si", 0.9519, 0.3983, 0.8445], ["Nb", 0.5065, 0.4347, 0.7151], ["Nb", 0.7801, 0.8256, 0.4417], ["O", 0.7383, 0.0061, 0.9611], ["O", 0.607, 0.5446, 0.7492], ["O", 0.1138, 0.742, 0.5766], ["N", 0.5054, 0.3012, 0.0655], ["O", 0.8636, 0.4286, 0.3743], ["Nb", 0.1439, 0.824, 0.9775], ["Nb", 0.2071, 0.4377, 0.0723], ["O", 0.9177, 0.6963, 0.1526], ["O", 0.5682, 0.08, 0.1446], ["O", 0.7918, 0.8976, 0.7993], ["N", 0.3181, 0.6333, 0.4927], ["N", 0.1449, 0.2563, 0.2975], ["O", 0.1523, 0.6632, 0.9058], ["O", 0.2651, 0.9054, 0.6331], ["Nb", 0.3301, 0.6204, 0.8737], ["O", 0.9114, 0.9013, 0.4126], ["Nb", 0.4826, 0.8094, 0.9632], ["Si", 0.02, 0.1635, 0.8397], ["O", 0.7478, 0.6127, 0.0514], ["O", 0.9538, 0.8531, 0.6789], ["O", 0.3499, 0.1409, 0.9528], ["N", 0.3103, 0.1139, 0.1727], ["Si", 0.8936, 0.1446, 0.6524], ["Nb", 0.0216, 0.1851, 0.2468], ["O", 0.4464, 0.9212, 0.2745], ["O", 0.4925, 0.6935, 0.3479], ["N", 0.6757, 0.8471, 0.3309], ["O", 0.4673, 0.6571, 0.9301], ["Nb", 0.768, 0.5393, 0.4058], ["O", 0.442, 0.321, 0.809], ["O", 0.4245, 0.9359, 0.0387], ["O", 0.3156, 0.7042, 0.7347], ["O", 0.7583, 0.8759, 0.5859], ["O", 0.0407, 0.4956, 0.8454], ["O", 0.0773, 0.9721, 0.533], ["N", 0.7542, 0.4827, 0.5676], ["O", 0.591, 0.4921, 0.1549], ["O", 0.8483, 0.4102, 0.7658], ["Nb", 0.2746, 0.2664, 0.2199], ["O", 0.9035, 0.269, 0.6094], ["O", 0.6222, 0.8313, 0.9125], ["Nb", 0.7639, 0.2992, 0.3625], ["Nb", 0.4543, 0.5883, 0.4684], ["Nb", 0.7713, 0.3471, 0.644], ["N", 0.787, 0.158, 0.7435], ["O", 0.1049, 0.6344, 0.3316], ["O", 0.1218, 0.5072, 0.5338], ["O", 0.2712, 0.4388, 0.2033], ["O", 0.4702, 0.4607, 0.5738], ["O", 0.595, 0.1625, 0.9165], ["Nb", 0.3146, 0.8494, 0.7637], ["Si", 0.8236, 0.8285, 0.6938], ["Nb", 0.5483, 0.8019, 0.2658], ["O", 0.2131, 0.9603, 0.0183], ["O", 0.8914, 0.0693, 0.5436], ["N", 0.8015, 0.6776, 0.4685], ["O", 0.0186, 0.0735, 0.3569], ["O", 0.3156, 0.7818, 0.9281], ["N", 0.1457, 0.7556, 0.1237], ["N", 0.0796, 0.5346, 0.0703], ["O", 0.6287, 0.3341, 0.7002], ["O", 0.2966, 0.5011, 0.9689], ["O", 0.1325, 0.129, 0.8949], ["Nb", 0.203, 0.1091, 0.0303], ["Nb", 0.43, 0.0204, 0.1594], ["Nb", 0.0636, 0.6532, 0.183], ["Si", 0.717, 0.5327, 0.1497], ["N", 0.7611, 0.248, 0.0247], ["O", 0.0822, 0.1053, 0.1287], ["O", 0.1592, 0.8707, 0.801], ["O", 0.5386, 0.7768, 0.113], ["N", 0.6459, 0.2728, 0.252], ["O", 0.0003, 0.1044, 0.723], ["Nb", 0.5313, 0.3961, 0.2635], ["Nb", 0.1633, 0.6267, 0.4788], ["O", 0.4181, 0.2927, 0.2818], ["O", 0.0225, 0.2922, 0.8182], ["Nb", 0.6285, 0.219, 0.1079], ["O", 0.8689, 0.2078, 0.3162], ["Si", 0.9731, 0.0087, 0.4597], ["Si", 0.0498, 0.5855, 0.9398], ["O", 0.9209, 0.1363, 0.9215], ["O", 0.9079, 0.3971, 0.9676], ["O", 0.6465, 0.4372, 0.3728], ["O", 0.8059, 0.8089, 0.004]]}, "structure_after_r2scan": {"lattice_angstrom": [[12.149, -0.035, -0.121], [-0.035, 13.115, 0.023], [-0.121, 0.023, 12.021]], "sites_fractional": [["Si", 0.7485, 0.8778, 0.9266], ["Nb", 0.0965, 0.865, 0.6379], ["Si", 0.8621, 0.334, 0.0691], ["O", 0.7234, 0.2938, 0.4882], ["Nb", 0.6779, 0.603, 0.6573], ["O", 0.4497, 0.5024, 0.346], ["Nb", 0.47, 0.2184, 0.9158], ["O", 0.9417, 0.6435, 0.934], ["O", 0.9673, 0.2927, 0.1403], ["N", 0.224, 0.2895, 0.0656], ["O", 0.8002, 0.4216, 0.1462], ["Si", 0.8546, 0.6796, 0.0266], ["O", 0.7444, 0.5909, 0.2527], ["O", 0.3816, 0.5153, 0.7887], ["O", 0.0077, 0.8537, 0.9541], ["O", 0.5686, 0.6567, 0.5585], ["O", 0.4496, 0.8822, 0.8159], ["N", 0.7801, 0.6909, 0.711], ["Nb", 0.774, 0.1243, 0.9034], ["Si", 0.9595, 0.4008, 0.8398], ["Nb", 0.497, 0.435, 0.7279], ["Nb", 0.7886, 0.8189, 0.4311], ["O", 0.7717, 0.9921, 0.9712], ["O", 0.6036, 0.5327, 0.7761], ["O", 0.1051, 0.7443, 0.5623], ["N", 0.5046, 0.2923, 0.045], ["O", 0.8749, 0.4438, 0.3725], ["Nb", 0.1445, 0.8298, 0.9776], ["Nb", 0.2106, 0.436, 0.0748], ["O", 0.9209, 0.6847, 0.1464], ["O", 0.5731, 0.0881, 0.1535], ["O", 0.7739, 0.8793, 0.7968], ["N", 0.3026, 0.6033, 0.5087], ["N", 0.1521, 0.2548, 0.305], ["O", 0.1605, 0.6601, 0.8985], ["O", 0.2622, 0.8877, 0.622], ["Nb", 0.332, 0.623, 0.8814], ["O", 0.8992, 0.9178, 0.399], ["Nb", 0.4754, 0.8171, 0.973], ["Si", 0.0247, 0.1788, 0.8365], ["O", 0.756, 0.5951, 0.0358], ["O", 0.9492, 0.8398, 0.6828], ["O", 0.3551, 0.1327, 0.9543], ["N", 0.3165, 0.1194, 0.1766], ["Si", 0.8814, 0.1398, 0.6554], ["Nb", 0.0252, 0.1932, 0.2506], ["O", 0.4461, 0.9337, 0.2839], ["O", 0.4561, 0.7076, 0.3691], ["N", 0.6637, 0.8237, 0.3323], ["O", 0.4692, 0.6702, 0.9311], ["Nb", 0.785, 0.5527, 0.405], ["O", 0.4429, 0.3101, 0.7956], ["O", 0.4214, 0.94, 0.0442], ["O", 0.3272, 0.6984, 0.734], ["O", 0.757, 0.8548, 0.5785], ["O", 0.0513, 0.4919, 0.8457], ["O", 0.0644, 0.9687, 0.535], ["N", 0.7516, 0.5015, 0.5631], ["O", 0.5938, 0.487, 0.1415], ["O", 0.8598, 0.4212, 0.7527], ["Nb", 0.2804, 0.2655, 0.2188], ["O", 0.8794, 0.2596, 0.6223], ["O", 0.6185, 0.8535, 0.9447], ["Nb", 0.7712, 0.3235, 0.3506], ["Nb", 0.4448, 0.5881, 0.4729], ["Nb", 0.7687, 0.3646, 0.6338], ["N", 0.7826, 0.1195, 0.7534], ["O", 0.1089, 0.628, 0.329], ["O", 0.0807, 0.518, 0.5447], ["O", 0.2613, 0.4348, 0.2134], ["O", 0.4748, 0.4642, 0.5814], ["O", 0.6027, 0.1463, 0.9218], ["Nb", 0.317, 0.8361, 0.7567], ["Si", 0.8175, 0.8131, 0.6946], ["Nb", 0.5217, 0.8035, 0.2805], ["O", 0.1991, 0.9676, 0.0167], ["O", 0.8813, 0.0715, 0.542], ["N", 0.8414, 0.6847, 0.4389], ["O", 0.0127, 0.0829, 0.3586], ["O", 0.312, 0.7858, 0.9287], ["N", 0.1483, 0.7549, 0.1185], ["N", 0.0864, 0.5383, 0.0675], ["O", 0.6387, 0.3446, 0.7032], ["O", 0.308, 0.5178, 0.991], ["O", 0.1406, 0.1427, 0.8901], ["Nb", 0.2054, 0.1089, 0.03], ["Nb", 0.4349, 0.027, 0.1646], ["Nb", 0.0699, 0.6504, 0.1778], ["Si", 0.7233, 0.525, 0.1411], ["N", 0.7646, 0.2438, 0.0336], ["O", 0.0859, 0.1166, 0.1283], ["O", 0.1597, 0.8606, 0.7947], ["O", 0.5099, 0.7713, 0.1275], ["N", 0.6444, 0.2879, 0.2505], ["O", 0.0002, 0.1188, 0.7205], ["Nb", 0.5366, 0.4099, 0.2639], ["Nb", 0.1464, 0.6195, 0.4858], ["O", 0.4216, 0.3089, 0.2783], ["O", 0.0296, 0.3002, 0.8133], ["Nb", 0.6279, 0.2223, 0.1093], ["O", 0.8768, 0.2306, 0.3188], ["Si", 0.9632, 0.0144, 0.4569], ["Si", 0.0586, 0.5849, 0.9333], ["O", 0.9287, 0.1552, 0.9249], ["O", 0.906, 0.394, 0.9615], ["O", 0.6537, 0.4502, 0.3648], ["O", 0.8056, 0.7893, 0.9987]]}, "run_times": ["r²SCAN and HSE06 on the channel's crystal in our DFT code (4 atoms): 11 s on 16 vCPUs (Intel Xeon).", "melt, quench and vibrations of the glass with PET-MAD, 6 runs (107 atoms): 812 to 2,310 s each on 4 vCPUs (AMD EPYC, Intel Xeon).", "r²SCAN relaxation of the glass in our DFT code, 6 runs (107 atoms): 231 to 570 s each on 16 vCPUs (AMD EPYC, Intel Xeon).", "levels of the glass in our DFT code, once with HSE06 and twice with dielectric-dependent PBE0, 6 runs (107 atoms): 359 to 944 s each on 16 vCPUs (AMD EPYC, Intel Xeon).", "melt and quench of the insulator on the channel with PET-MAD, 10 runs (289 atoms): 555 to 2,943 s each on 16 vCPUs (AMD EPYC, Intel Xeon).", "r²SCAN relaxation of the stack in our DFT code, 10 runs (379 atoms): 423 to 1,309 s each on 16 vCPUs (AMD EPYC, Intel Xeon)."]}